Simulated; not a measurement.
{"formula": "SrGa2S4", "space_group": "I422", "property": "phonon spectrum", "method": {"name": "harmonic phonons by finite displacements in r²SCAN", "program": "The DFT code for the forces and phonopy 4.13 for the dynamical matrices, with our own scripts for the force constants, their interpolation and the sums", "known_error": "In our tests of r²SCAN on insulators without moments, the highest optical frequency at Γ, without any longitudinal shift, was typically 1.3% from the measured one (91 crystals) and the entropy at 298 K 1.2% (62), with nine in ten within about 6 and 4%, but one soft polar mode was 30% too low. Those tests had phonopy's usual interpolation, and not this one, which hasn't been tested against measurement. It's least sure for the softest sound waves, which it can make too stiff or too soft, and so for the displacements, above all in layers, chains or molecules."}, "notes": ["The force constants are from frozen waves at 4 distinct wavevectors, on a superlattice that is at least 11 Å across.", "The LO–TO splitting is from Born charges and ε∞ found by perturbation theory with r²SCAN.", "The sums over the modes are given whether or not the crystal survives to each temperature, and leave out anharmonicity and thermal expansion.", "An instability between the calculated wavevectors could be missed, as could a weak one to a uniform strain.", "The Debye temperature is that of a Debye spectrum with the same mean frequency, and can lie far from the usual one, which rests on the sound waves.", "Wavevectors q are in the reciprocal axes of the conventional cell. After ≡ comes the shortest equivalent one.", "The remaining notes are on the crystal's structure and ground state.", "The gap in r²SCAN is typically 20 to 30% too narrow, by our tests."], "caution": "The crystal's structure or ground state is in some doubt; see the notes after the results.", "structure": {"cell": {"a": 7.462, "c": 5.98}, "sites": [["Sr", "2a", 0, 0, 0], ["Ga", "4c", 0, 0.5, 0], ["S", "8j", 0.1642, 0.6642, 0.25]], "relaxed_in": "r²SCAN", "starting_structure": "a calculated one from the Alexandria database"}, "values": {"has_imaginary_modes": false, "highest_frequency_cm-1": 402, "optical_frequencies_at_gamma_cm-1": [61, 104, 104, 119, 119, 145, 170, 199, 199, 217, 289, 299, 307, 307, 343, 343, 354, 402], "frequencies_at_zone_boundary_cm-1": {"q = (1/2, 1/2, 0)": [58, 63, 66, 81, 86, 104, 117, 130, 139, 182, 197, 198, 221, 291, 294, 309, 310, 343, 354, 380, 398], "q = (1/2, 0, 1/2)": [62, 62, 87, 91, 95, 102, 126, 147, 148, 166, 170, 181, 206, 300, 302, 321, 322, 358, 362, 375, 379], "q = (0, 0, 1) ≡ (1, 0, 0)": [70, 70, 73, 74, 105, 105, 120, 124, 124, 191, 191, 197, 228, 291, 291, 305, 317, 353, 375, 375, 390]}, "dispersion_cm-1": {"(ζ, 0, 0)": {"ζ = 0": [0, 0, 0, 61, 105, 108, 119, 130, 145, 170, 199, 217, 217, 289, 299, 307, 308, 343, 354, 381, 402], "ζ = 1/4*": [27, 30, 44, 64, 105, 106, 119, 123, 144, 174, 196, 215, 218, 290, 297, 307, 310, 346, 354, 379, 400], "ζ = 1/2*": [49, 54, 69, 77, 105, 105, 111, 120, 140, 181, 191, 208, 221, 291, 293, 306, 313, 354, 355, 376, 397], "ζ = 3/4*": [63, 69, 73, 76, 104, 106, 116, 120, 130, 187, 191, 201, 225, 291, 292, 305, 316, 353, 367, 375, 394], "ζ = 1": [70, 70, 73, 74, 105, 105, 120, 124, 124, 191, 191, 197, 228, 291, 291, 305, 317, 353, 375, 375, 390]}, "(ζ, ζ, 0)": {"ζ = 0": [0, 0, 0, 61, 105, 108, 119, 130, 145, 170, 199, 217, 217, 289, 299, 307, 308, 343, 354, 381, 402], "ζ = 1/8*": [19, 21, 33, 63, 103, 108, 117, 130, 145, 172, 198, 215, 218, 290, 298, 308, 308, 343, 354, 381, 401], "ζ = 1/4*": [37, 39, 61, 65, 97, 110, 111, 130, 143, 176, 198, 208, 219, 290, 295, 308, 309, 343, 354, 381, 400], "ζ = 3/8*": [52, 53, 67, 80, 89, 106, 114, 130, 140, 181, 197, 201, 221, 291, 294, 309, 310, 343, 354, 380, 399], "ζ = 1/2": [58, 63, 66, 81, 86, 104, 117, 130, 139, 182, 197, 198, 221, 291, 294, 309, 310, 343, 354, 380, 398]}, "(0, 0, ζ)": {"ζ = 0": [0, 0, 0, 68, 105, 105, 119, 119, 149, 170, 199, 199, 217, 299, 307, 307, 343, 343, 354, 374, 402], "ζ = 1/4*": [32, 38, 64, 90, 95, 105, 115, 123, 156, 163, 187, 194, 202, 305, 306, 309, 345, 346, 349, 380, 393], "ζ = 1/2*": [57, 62, 76, 87, 92, 115, 130, 137, 154, 157, 176, 181, 203, 301, 301, 319, 331, 355, 360, 372, 387], "ζ = 3/4*": [68, 70, 76, 93, 94, 96, 120, 130, 132, 184, 187, 201, 210, 294, 295, 314, 320, 356, 368, 370, 390], "ζ = 1": [70, 70, 73, 74, 105, 105, 120, 124, 124, 191, 191, 197, 228, 291, 291, 305, 317, 353, 375, 375, 390]}}, "density_of_states": {"bin_width_cm-1": 25, "percent_of_modes": [0, 2, 10, 10, 13, 5, 5, 9, 7, 0, 0, 6, 13, 2, 11, 7, 0]}, "mean_frequency_cm-1": 207, "mean_frequency_by_element_cm-1": {"Sr": 95, "Ga": 185, "S": 245}, "debye_temperature_of_the_mean_frequency_K": 396, "widest_gap_cm-1": 61, "branch_groups": [{"branches": 13, "range_cm-1": [0, 228], "kinetic_energy_percent": {"S": 45, "Ga": 32, "Sr": 23}}, {"branches": 8, "range_cm-1": [289, 402], "kinetic_energy_percent": {"S": 77, "Ga": 23}}], "zero_point_energy_meV_per_atom": 38.4, "vibrational_free_energy_meV_per_atom": {"50 K": 38, "100 K": 34, "200 K": 17, "298 K": -10, "600 K": -134, "1000 K": -358}, "vibrational_entropy_J_per_K_mol_atoms": {"50 K": 3.4, "100 K": 10.3, "200 K": 22.1, "298 K": 30.7, "600 K": 47.2, "1000 K": 59.8}, "isochoric_heat_capacity_J_per_K_mol_atoms": {"50 K": 6.6, "100 K": 13.5, "200 K": 20.2, "298 K": 22.5, "600 K": 24.3, "1000 K": 24.7}, "isochoric_specific_heat_at_298_K_J_per_g_K": 0.444, "mean_on_site_force_constant_N_per_m": {"Sr": 53, "Ga": 194, "S": 134}, "rms_displacement_along_one_axis_at_298_K_Å": {"Sr": 0.117, "Ga": 0.1, "S": 0.104}, "rms_displacement_along_one_axis_at_0_K_Å": {"Sr": 0.048, "Ga": 0.044, "S": 0.054}, "rms_displacement_by_axis_at_298_K_Å": {"Sr": {"c": 0.136, "perpendicular to c": 0.107}, "Ga": {"c": 0.08, "perpendicular to c": 0.108}, "S": {"c": 0.096, "perpendicular to c": 0.107}}}, "ground_state": {"method": "r²SCAN", "program": "dft", "energy_above_hull_meV_per_atom": 33, "magnetic_order": "none"}, "notes_on_the_results": {"notes": ["For the interpolation, each force constant, apart from the dipoles' part, which is summed by Ewald's method, is shared among its pair's periodic images, with weights that fall as the seventh power of their distance, and the shares are then adjusted to meet Born and Huang's conditions of rotational invariance and zero stress. That leaves the modes at the superlattice's own wavevectors as they were calculated.", "The optical frequencies at Γ are without the shift of the longitudinal modes, which takes none above the highest.", "The zone's boundary is listed only where a wave doubles the cell. The softest mode there has 55% of its kinetic energy on Ga and 45% on S, and moves the atoms mostly along c.", "The dispersion's lines are in the reciprocal axes of the conventional cell, and run from Γ up to the wave that doubles the primitive cell. A point with * is interpolated, which is least sure for the lowest branches, and can make a real mode imaginary, or an imaginary one real. At ζ = 0 the longitudinal modes have their shift for that direction.", "The remaining notes are on the crystal's structure and ground state.", "The crystal lies 33 meV per atom above another structure of this formula, one from the Materials Project in space group Fddd."]}, "run_times": {"this_property": ["r²SCAN single point, 29 runs: from 20 s (7 atoms, 128 k-points) to 61 s (14 atoms, 64 k-points) on 4 vCPUs (Intel Xeon), summing to 19 min.", "r²SCAN DFPT permittivity and Born charges with their ground state (7 atoms, 4×4×4 k-mesh, further k-points of its own for the field's response): 20 s on 4 vCPUs (Intel Xeon).", "phonopy, phonon spectrum and thermal properties from given force constants (7 atoms): 2 s on 4 vCPUs (Intel Xeon).", "phonopy, phonon spectrum and thermal properties from given force constants (7 atoms): 4 s on 1 vCPU (Intel Xeon).", "phonopy, phonon density of states from given force constants (7 atoms): 2 s on 1 vCPU (Intel Xeon).", "phonopy, phonon dispersion from given force constants (7 atoms): 1 s on 1 vCPU (Intel Xeon).", "Together these used 77 vCPU-minutes."]}}